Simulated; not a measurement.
{"formula": "KSr2PuO5", "space_group": "Immm", "property": "refractive index and optical absorption", "method": {"name": "r²SCAN by independent particles, moved to HSE06's gap, without excitons, local fields, phonons or spin–orbit coupling", "program": "dft", "known_error": "We have no test on magnets, and in our tests on 54 other crystals with direct gaps over 1.2 eV, it missed the refractive index measured below the gap by 3% on average."}, "notes": ["Spin–orbit coupling, which is left out, splits a partly filled f shell, and may change the gap and this spectrum markedly.", "The onsets share the error of HSE06's gap. We have no test on such magnets, and in our tests on four magnetic dioxides of actinides HSE06 missed the measured gap by 0.3 eV on average.", "The remaining notes are on the crystal's structure and ground state.", "A partly filled 5f shell has several states in r²SCAN, and a calculation can end in one that is up to 0.1 eV per atom above the lowest, with another gap and another ranking of the magnetic orders.", "r²SCAN puts the filled 5f levels of plutonium too high and the empty ones too low, so the real gap may be much wider than r²SCAN's, as it was by 1.5 to 2 eV in our tests of three dioxides.", "With spin–orbit coupling a gap in r²SCAN is usually too narrow, so it needn't be nearer the real one than the gap without.", "r²SCAN can choose the wrong magnetic order, or give one to a crystal that really has none."], "caution": "Some of these results are doubtful; see the notes after them.", "structure": {"cell": {"a": 4.294, "b": 6.264, "c": 11.768}, "sites": [["K", "2a", 0, 0, 0], ["Sr", "4j", 0.5, 0, 0.2781], ["Pu", "2c", 0.5, 0.5, 0], ["O", "2d", 0.5, 0, 0.5], ["O", "8l", 0, 0.2233, 0.3644]], "relaxed_in": "r²SCAN", "starting_structure": "a calculated one from the Alexandria database"}, "values": {"refractive_index_at_long_wavelengths": 1.86, "electronic_permittivity": 3.47, "refractive_index_at_589_nm": 1.9, "refractive_index_at_589_nm_by_polarisation": {"along a": 1.87, "along b": 1.87, "along c": 1.97}, "birefringence_at_long_wavelengths": 0.09, "birefringence_at_589_nm": 0.1, "abbe_number": 29, "onset_of_direct_absorption_at_1_per_μm_eV": 3.31, "onset_above_band_gap_eV": 0.46, "onset_of_direct_absorption_at_10_per_μm_eV": 5.25, "direct_absorption_at_589_nm_per_μm": 0, "efficiency_of_an_ideal_solar_cell_0.5_μm_thick_by_direct_absorption_percent": 1.4}, "ground_state": {"method": "r²SCAN", "program": "dft", "energy_above_hull_meV_per_atom": 44, "magnetic_order": "antiferromagnetic", "kind_of_order_is_decided_in_this_method": false}, "notes_on_the_results": {"notes": ["Every transition is moved up by 1.78 eV, which makes the least direct gap 2.94 eV, as in HSE06. The band gap in HSE06 is 2.85 eV, and without phonons nothing is absorbed between the two.", "The transition across r²SCAN's least direct gap is forbidden or nearly so: its Kane energy 2|p|²/m is under 0.01 eV. No transition at that point up to 3.0 eV higher has a mean Kane energy of 1 eV.", "Direct absorption that is under 1 per μm, but can still matter in a thick piece, begins at the least direct gap of 2.94 eV.", "Some polarisation reaches 1 per μm at 3.27 eV, but from 3.38 to 3.68 eV none does, and only at 4.35 eV do they all. By axis, it is first reached at 3.68 eV along a, 3.31 eV along b and 3.29 eV along c. In between, the strongest absorption falls back to 0.32 per μm, at 3.42 eV.", "Up to 10 eV, the mean ε₂, smoothed by 0.1 eV, has peaks of 0.36 at 3.8 eV, 3.8 at 6.6 eV, 3.9 at 7.0 eV and 4.8 at 7.5 eV.", "Sunlight (AM1.5G) offers 2.8 mA/cm² above the band gap of 2.85 eV, of which a film 500 nm thick on a mirror, with no reflection at its front, absorbs 0.6 by direct transitions. With only the radiative loss of a perfect absorber with that gap, a film's efficiency would be 1.4%. That is as uncertain as the absorption near the edge.", "The shift exceeds the gap that it corrects, so the strength of the absorption near the edge is uncertain. Where that absorption is strong, the index is uncertain too, even at long wavelengths. In a magnet one shift for all transitions is crude, and those within an ion's own shell, which colour many such crystals, are missing. Its magnetic order, with its orbitals, has less symmetry than the given structure, and so adds to any difference between polarisations. Domains, or warmth, would average that part out. With Pu, spin–orbit coupling could lower the edge by anything from almost nothing to about 1.2 eV, and no value from this spectrum is corrected for that. If p, d or f levels of Pu form a band edge, spin–orbit coupling mixes them, which can brighten a weak or forbidden transition, though not one that parity forbids, and can shrink the spread between polarisations. r²SCAN misplaces the f levels of Pu, so the transitions from or to them are unreliable.", "The order of its spins splits polarisations that the given structure makes alike, so the spread of the onsets is unsure, and the birefringence may owe something to that order.", "A weaker band lies below the main absorption, and the onset at 1 per μm may be either's.", "The remaining notes are on the crystal's structure and ground state.", "The ground state's moments on plutonium are the spins alone, without the orbital moments that spin–orbit coupling brings. The real moments on plutonium, and their order, may be quite different, or they may vanish.", "The magnetic order is undecided, since the lowest states are too close to rank with confidence.", "In its magnetic order, a distortion strains the crystal by up to 0.4% and shifts atoms by up to 0.06 Å, which is averaged out in the structure that is given."]}, "run_times": {"this_property": ["HSE06 single point with band energies, 2 runs (18 atoms, 25 k-points, bands at 6 k-points, spin-polarised): 8.6 to 15 min each on 16 vCPUs (Intel Xeon).", "PBEsol+U single point, 2 runs (18 atoms, 15 k-points, spin-polarised): 17 to 24 s each on 4 vCPUs (Intel Xeon).", "PBEsol+U search for the lowest filling of the orbitals (18 atoms, 15 k-points, spin-polarised, light settings): 39 s on 4 vCPUs (AMD EPYC).", "r²SCAN single point with independent-particle optics, 2 runs (18 atoms, 135 k-points, spin-polarised): 23 s (1 k-point for the optics, 69 empty bands) and 9.6 min (108 empty bands, k·p interpolation between the k-points) on 16 vCPUs (AMD EPYC).", "Together these used 9.2 vCPU-hours."]}}